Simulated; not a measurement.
{"film": "amorphous InGaZnO₄", "gas": "N₂", "method": "Plane-wave PAW DFT in VASP 6.6.1, at Γ, in fixed periodic cells with one neutral molecule or atom of the gas. The learned potential PET-MAD-S 1.6, with D3, proposed the sites and paths, and chose the optimiser's steps. Any structure here was then relaxed on r²SCAN+rVV10's own forces, with a cutoff of 400 eV and VASP's standard PAW datasets for most non-metals. Those settings also gave the vibrations, and leave multiple bonds such as N₂'s about 1% too long. Energies are single points at those structures, with more accurate datasets and a cutoff of 600 eV, in r²SCAN+rVV10, rev-vdW-DF2, PBE0-D3(BJ) and r²SCAN. The last lacks long-range dispersion, and any of them may prefer another site or path than the first's. Spin is assumed to be absent. Energies have no zero-point or thermal term, unless they say so.", "cells": "The film is modelled by 6 periodic cells, with no surface, which were chosen from 8 for a low energy and a wide gap. First the learned potential PET-MAD-S 1.6 quenched them from the melt at a median of about 60 K/ps, with springs to keep hot anions from pairing. r²SCAN, in an earlier build of our DFT code, then aged each by keeping whichever of over 100 local disturbances lowered it, and r²SCAN+rVV10 relaxed it to zero stress. This case tried 5 of them, with their atoms relaxed again in VASP.", "check_against_measurements": "This case has no verdict of its own. r²SCAN+rVV10's medians, with zero-point energy, were compared with measurements by marks that were set beforehand. Plain, melt-quenched amorphous SiO₂ passes, against silica glass. For He, Ne, H₂, O₂, Ar and N₂ the barriers to diffusion are off by 0.11 eV (14%) on average, and the permeabilities, at 200 to 1,000 °C, by a factor of 5. With Kr too, the permeabilities' activation energies are off by 0.16 eV (19%). Ar's barriers are too high, and O₂'s and N₂'s too low. SiO₂ of ordinary density that was built by bond switching is too open: its permeabilities are about 30 times too high, and their activation energies just miss their mark of 25%. A looser set of four barriers to diffusion, whose real films may differ from these cells, is off by 44%, and misses its mark of 35%. He's in amorphous ZrSiO₄ is within 1%, and water's is too low by under 10% in SiO₂ and by about a quarter in porous SiCOH, but H₂'s in hydrogenated carbon is six times too high. Against membranes that probably have pores or defects, with no mark, the activation energies of He and H₂ in SiC:H are six to eight times too high, and in the most methylated SiCOH, He's is about 20% too high and CO₂'s a third of the measured one. So a deposited film may pass a gas far more easily than these cells do.", "known_errors": "These are of the barrier to permeation in r²SCAN+rVV10, with percentages of the values' mean size. A case's cells scatter by 0.42 eV (37%) on average, as a standard deviation, so a median of five is itself rough. In cells of 22 films, nearly all of light elements, eight k-points or single points in a second code (our DFT code) each moved it by under 0.01 eV (under 1%) on average. Relaxing at the final settings moved it by 0.02 eV (1%), mostly through one cell that fell by a fifth. In the learned potential, eight copies of the cell with one molecule lowered it by 0.04 eV (3%) on average, and by up to 0.12 eV, in the 20 that converged. A harder search from another seed gave the same value, to 0.03 eV, in 24 of 28 cells, a lower one in two, a higher one in one, and no path in one. ", "film_alone": {"atoms_in_a_cell": {"Ga": 15, "In": 15, "O": 60, "Zn": 15}, "density_g_per_cm3": 6.11, "median_gap_at_Γ_eV": {"r²SCAN+rVV10": 1.43, "rev-vdW-DF2": 0.98, "PBE0-D3(BJ)": 3.34, "r²SCAN": 1.48}}, "definitions": "A cell's path is the lowest that was found on which the gas can go on without end, in any one direction, through the periodic film. A window is a narrow place between two voids, and a top is a maximum of the energy along a path. The barrier to permeation is the highest top's energy minus the free gas's, and is negative where the whole path lies below that. The barrier to diffusion is that top's energy minus the cell's lowest site's, for a gas that has come to equilibrium among the sites. The gas has to stay whole, with no new covalent bond, though it may bind to a metal's ion, and H₂O, NH₃, HF and H₂ to any cation. Nothing here includes pinholes, cracks, grain boundaries, pores wider than a cell or transport after a reaction, any of which can carry far more in a real film. The potential searched the windows, dropping any hop in which the gas reacts, and it alone shows that a path joins up. DFT converged those of its tops that could be the highest, and their rivals, and then relaxed to both sides of the highest. A ring is a loop of the film's bonds at that top. The gas is followed in straight lines from the top to the minima on both sides, and may cross the smallest ring well before or after the top, which counts only if that ring is still whole. A larger ring is also named if one was found around the gas at the top. A top's lowest vibration is taken for the one along the path, and is left out. The gas's vibrations are harmonic, with the film held. One whose force constant is negative or under 0.05 eV/Å² is listed as soft, and is raised to that wherever it's used. The film's strain energy is that of its atoms as they stand, with the gas taken away, minus the relaxed film's. Two of the film's atoms count as bonded up to 0.33 Å beyond their covalent radii's sum, but not a metal to a metal, Si or Ge, nor two cations that only share an edge. A bond is listed as broken or made only if their distance also changes by more than 0.5 Å.", "cells_with_a_value": 5, "doubts": ["Some of these results are doubtful; see the notes after them."], "median_barrier_to_permeation_eV": {"r²SCAN+rVV10": 3.77, "rev-vdW-DF2": 3.81, "PBE0-D3(BJ)": 4.12, "r²SCAN": 4.15}, "methods_with_dispersion_agree_on_that": {"on_the_sign": true, "spread_eV": 0.35, "as_a_percent_of_r²SCAN+rVV10's": 9}, "median_barrier_to_diffusion_eV": {"r²SCAN+rVV10": 2.75, "rev-vdW-DF2": 2.56, "PBE0-D3(BJ)": 2.86, "r²SCAN": 2.76}, "r²SCAN+rVV10's_medians_with_the_gas's_zero-point_energy_eV": {"permeation": 3.84, "diffusion": 2.74}, "rough_permeability": {"about": "By transition-state theory at each cell's highest top alone: (kT/h) × (q_top/q_gas) × exp(−E/kT) × L²/(3V) ÷ RT. E is the barrier to permeation with no zero-point energy, L the path's repeat and V the cell's volume. q_top is the partition function of the gas's vibrations there, less the lowest, and q_gas the free ideal gas's in a unit volume, both from the bottoms of their wells. Every method takes r²SCAN+rVV10's vibrations. For a dilute gas, the flux through a film is this times the difference in pressure, divided by the thickness. It leaves out other paths and tops, tunnelling, the film's own motion and any change in the film on heating. It's therefore uncertain by a power of ten at best, and by many where the barrier is high, the film is cold or the cells differ.", "median_log10_of_mol_per_m_s_Pa": {"25 °C": {"r²SCAN+rVV10": -80.4, "rev-vdW-DF2": -80.1, "PBE0-D3(BJ)": -86.5, "r²SCAN": -86.7}, "200 °C": {"r²SCAN+rVV10": -56.5, "rev-vdW-DF2": -55.9, "PBE0-D3(BJ)": -60.4, "r²SCAN": -60.4}, "400 °C": {"r²SCAN+rVV10": -44.3, "rev-vdW-DF2": -43.6, "PBE0-D3(BJ)": -47.2, "r²SCAN": -47.1}}, "r²SCAN+rVV10's_in_each_cell": {"25 °C": [-77.7, -87.8, -82.0, -76.4, -80.4], "200 °C": [-54.9, -60.9, -57.1, -53.7, -56.5], "400 °C": [-43.4, -47.2, -44.5, -42.2, -44.3]}}, "by_cell": {"cell 1": {"search": "The potential tried 71 windows and relaxed 122 hops among 81 sites, in 72,267 force calls. The path repeats after 10.8 Å. DFT was run at 2 of its 19 tops, and at 10 of rival paths.", "highest_top": {"energy_above_the_free_gas_eV": {"r²SCAN+rVV10": 3.6, "rev-vdW-DF2": 3.44, "PBE0-D3(BJ)": 4.12, "r²SCAN": 4.02}, "r²SCAN+rVV10": {"it_is": "a converged saddle", "zero-point_energy_above_the_free_gas's_eV": 0.07, "gas's_wavenumbers_per_cm": [260, 370, 390, 630, 1960], "gas's_bonds_Å": [1.167], "nearest_contacts_Å": "N···O 1.60, N···Zn 2.07, N···In 2.33, N···O 2.50, N···Ga 2.57, N···O 2.58", "gas's_Bader_charge": -0.42, "from_its_centre_to_the_untouched_film's_nearest_atom_Å": 1.98, "film's_largest_move_Å": "O 1.46", "film's_strain_energy_eV": 2.81, "part_of_that_which_stays_once_the_film_is_relaxed_without_the_gas_eV": 0.16, "film's_bonds_changed": {"broken": {"In–O": 2, "Zn–O": 3}, "made": {"Zn–O": 1}}, "gas's_atoms_from_its_centre_Å": "N 0.49 -0.30 0.13; N -0.49 0.30 -0.13", "film's_atoms_within_4_Å_of_that_centre": "O 1.75 0.24 -0.68; Zn 0.18 -1.84 1.46; O -0.31 2.09 1.72; O -1.22 -2.44 -0.10; Ga -1.77 0.77 2.04; Ga 1.38 2.31 0.94; In -2.09 1.26 -1.52; O -0.75 -0.64 2.70; O -0.21 0.55 -2.88; O -2.88 0.34 0.57; Ga -2.79 -1.43 -0.10; In 1.56 -0.59 -2.71; O 2.65 1.22 1.65; O -2.73 -0.69 -1.84; Ga 0.72 2.20 -2.48; O 1.26 3.04 -0.82; O 1.21 -2.55 -2.12; In 3.66 0.03 0.25; Zn -0.52 -3.35 -1.65; O -1.03 3.01 -2.32"}}, "barrier_to_diffusion_eV": {"r²SCAN+rVV10": 2.5, "rev-vdW-DF2": 2.03, "PBE0-D3(BJ)": 2.86, "r²SCAN": 2.54}}, "cell 2": {"search": "The potential tried 70 windows and relaxed 239 hops among 119 sites, in 93,675 force calls. The path repeats after 18.5 Å. DFT was run at 6 of its 29 tops, and at 5 of rival paths.", "highest_top": {"energy_above_the_free_gas_eV": {"r²SCAN+rVV10": 4.25, "rev-vdW-DF2": 4.34, "PBE0-D3(BJ)": 4.6, "r²SCAN": 4.65}, "r²SCAN+rVV10": {"it_is": "a converged saddle", "zero-point_energy_above_the_free_gas's_eV": 0.06, "gas's_wavenumbers_per_cm": [190, 220, 330, 380, 2360], "gas's_bonds_Å": [1.12], "nearest_contacts_Å": "N···O 2.04, N···Zn 2.46, N···O 2.52, N···In 2.54, N···O 2.55, N···O 2.67", "gas's_Bader_charge": -0.18, "from_its_centre_to_the_untouched_film's_nearest_atom_Å": 1.24, "film's_largest_move_Å": "Zn 1.30", "film's_strain_energy_eV": 3.14, "film's_bonds_changed": {"broken": {"In–O": 1, "Zn–O": 1}, "made": {"In–O": 2, "Zn–O": 1}}, "gas's_atoms_from_its_centre_Å": "N 0.02 0.56 0.07; N -0.02 -0.56 -0.07", "film's_atoms_within_4_Å_of_that_centre": "O -1.70 0.85 1.12; O 1.82 -0.60 -1.79; O 2.34 1.11 0.97; O -1.30 -0.49 -2.44; Ga 2.89 -0.27 -0.23; Zn -1.53 -0.38 2.46; Zn 1.41 2.58 0.03; O 2.25 -1.59 1.13; In 0.54 -2.23 -1.89; O 0.78 2.22 -1.88; O 0.10 -1.50 2.73; Ga 0.80 -2.74 1.46; O -0.21 -3.23 -0.05; In -1.09 1.62 -2.75; Ga -2.89 1.76 0.24; Zn 1.95 -0.36 2.76; Ga 2.06 1.14 -2.73; O -2.28 2.66 -1.26; In -3.30 -0.71 -1.74; O 0.01 3.72 0.91; O -1.08 1.28 3.49; O -2.95 -1.71 1.99; In -2.20 -3.22 0.64"}}, "barrier_to_diffusion_eV": {"r²SCAN+rVV10": 2.75, "rev-vdW-DF2": 2.56, "PBE0-D3(BJ)": 2.92, "r²SCAN": 2.77}, "the_step_across_that_top_in_r²SCAN+rVV10": {"gas's_move_Å": 1.9, "film's_largest_move_Å": 1.8, "smallest_ring_found_that_the_gas_passes_through": "Ga₄InZnO₆", "top_above_the_minima_on_its_two_sides,_at_the_relaxations'_settings_eV": [1.16, 1.49]}}, "cell 3": {"search": "The potential tried 70 windows and relaxed 169 hops among 104 sites, in 81,812 force calls. The path repeats after 19.1 Å. DFT was run at 3 of its 13 tops, and at 5 of rival paths.", "highest_top": {"energy_above_the_free_gas_eV": {"r²SCAN+rVV10": 3.92, "rev-vdW-DF2": 3.81, "PBE0-D3(BJ)": 4.49, "r²SCAN": 4.35}, "r²SCAN+rVV10": {"it_is": "a structure that was relaxed across the path, where the energy was still rising", "zero-point_energy_above_the_free_gas's_eV": 0.05, "gas's_wavenumbers_per_cm": [110, 190, 320, 380, 2370], "gas's_bonds_Å": [1.12], "nearest_contacts_Å": "N···O 2.21, N···In 2.43, N···O 2.46, N···In 2.58, N···O 2.69, N···O 2.88", "gas's_Bader_charge": -0.14, "from_its_centre_to_the_untouched_film's_nearest_atom_Å": 1.25, "film's_largest_move_Å": "O 1.58", "film's_strain_energy_eV": 3.1, "part_of_that_which_stays_once_the_film_is_relaxed_without_the_gas_eV": 0.48, "film's_bonds_changed": {"broken": {"Ga–O": 3, "In–O": 2, "Zn–O": 3}, "made": {"Ga–O": 7, "In–O": 2, "Zn–O": 3}}, "gas's_atoms_from_its_centre_Å": "N 0.16 0.52 -0.15; N -0.16 -0.52 0.15", "film's_atoms_within_4_Å_of_that_centre": "O -0.91 -0.28 2.21; O -0.37 -0.91 -2.27; O 1.87 0.27 1.92; In 0.30 1.69 2.15; In -1.06 -2.47 -0.97; Ga 1.44 -1.18 -2.24; O 2.76 -0.40 -1.14; O -1.84 2.03 1.35; Zn -1.92 0.15 -2.38; Ga 3.00 0.41 0.50; Zn -2.07 2.51 -0.55; O 0.99 -2.87 -1.31; O 1.28 3.02 0.74; Ga -2.69 0.28 2.11; Ga -0.29 -1.65 3.22; O -3.16 1.19 -1.42; O -2.83 -1.84 -1.84; O 1.89 0.21 -3.50"}}, "barrier_to_diffusion_eV": {"r²SCAN+rVV10": 3.54, "rev-vdW-DF2": 3.19, "PBE0-D3(BJ)": 3.95, "r²SCAN": 3.58}}, "cell 4": {"search": "The potential tried 70 windows and relaxed 171 hops among 93 sites, in 80,426 force calls. The path repeats after 11.0 Å. DFT was run at 8 of its 23 tops, and at 3 of rival paths.", "highest_top": {"energy_above_the_free_gas_eV": {"r²SCAN+rVV10": 3.57, "rev-vdW-DF2": 3.61, "PBE0-D3(BJ)": 3.92, "r²SCAN": 3.98}, "r²SCAN+rVV10": {"it_is": "a converged saddle", "zero-point_energy_above_the_free_gas's_eV": 0.05, "gas's_wavenumbers_per_cm": [170, 190, 230, 300, 2390], "gas's_bonds_Å": [1.118], "nearest_contacts_Å": "N···Zn 2.24, N···O 2.53, N···O 2.55, N···Zn 2.65, N···O 2.67, N···O 2.71", "gas's_Bader_charge": -0.14, "from_its_centre_to_the_untouched_film's_nearest_atom_Å": 0.66, "film's_largest_move_Å": "O 2.06", "film's_strain_energy_eV": 2.85, "part_of_that_which_stays_once_the_film_is_relaxed_without_the_gas_eV": 0.1, "film's_bonds_changed": {"broken": {"In–O": 5, "Zn–O": 4}, "made": {"Ga–O": 2, "In–O": 1, "Zn–O": 3}}, "gas's_atoms_from_its_centre_Å": "N 0.55 -0.04 0.09; N -0.55 0.04 -0.09", "film's_atoms_within_4_Å_of_that_centre": "Zn 1.56 1.23 1.63; O 0.20 0.27 2.57; O 0.93 -0.84 -2.30; O -0.58 2.00 -1.90; Ga -1.50 -0.37 2.54; O -2.03 -1.76 1.30; In 1.33 1.16 -2.44; Zn -2.39 1.41 -1.40; O 1.25 -2.83 0.39; Zn -0.70 -3.00 0.58; In -1.16 -1.24 -2.65; Ga 1.46 -2.40 -1.41; O -0.01 2.79 1.49; O -0.61 -2.77 -1.41; O -2.93 -0.42 -1.34; O -2.90 0.60 1.50; Zn -0.69 3.35 -0.29; O 2.93 1.86 0.37; Ga -3.63 -0.87 0.41; O 3.33 -0.46 1.76; O -2.64 2.90 -0.14"}}, "barrier_to_diffusion_eV": {"r²SCAN+rVV10": 2.45, "rev-vdW-DF2": 2.28, "PBE0-D3(BJ)": 2.56, "r²SCAN": 2.47}, "the_step_across_that_top_in_r²SCAN+rVV10": {"gas's_move_Å": 0.8, "film's_largest_move_Å": 2.4, "top_above_the_minima_on_its_two_sides,_at_the_relaxations'_settings_eV": [1.27, 0.66]}}, "cell 5": {"search": "The potential tried 70 windows and relaxed 158 hops among 89 sites, in 79,790 force calls. The path repeats after 10.9 Å. DFT was run at 3 of its 13 tops, and at 7 of rival paths.", "highest_top": {"energy_above_the_free_gas_eV": {"r²SCAN+rVV10": 3.77, "rev-vdW-DF2": 3.98, "PBE0-D3(BJ)": 3.95, "r²SCAN": 4.15}, "r²SCAN+rVV10": {"it_is": "a converged saddle", "zero-point_energy_above_the_free_gas's_eV": 0.07, "gas's_wavenumbers_per_cm": [200, 270, 350, 380, 2390], "gas's_bonds_Å": [1.118], "nearest_contacts_Å": "N···Zn 2.06, N···O 2.27, N···O 2.28, N···O 2.51, N···O 2.54, N···O 2.57", "gas's_Bader_charge": -0.16, "from_its_centre_to_the_untouched_film's_nearest_atom_Å": 1.84, "film's_largest_move_Å": "O 1.12", "film's_strain_energy_eV": 2.77, "film's_bonds_changed": {"broken": {"In–O": 3, "Zn–O": 3}, "made": {"Ga–O": 1, "In–O": 3, "Zn–O": 1}}, "gas's_atoms_from_its_centre_Å": "N 0.40 -0.37 0.12; N -0.40 0.37 -0.12", "film's_atoms_within_4_Å_of_that_centre": "O -0.89 -0.39 -2.20; O 0.80 2.28 0.22; Zn -2.23 1.31 -0.28; O -0.51 -2.71 -0.12; Zn 0.12 -2.06 -1.91; O -2.68 -0.31 0.84; In -1.36 -1.96 1.70; O 0.31 -1.11 2.71; In 1.94 1.46 1.70; O 2.69 -0.32 1.20; O 1.79 -1.24 -2.38; In 3.05 -1.15 -0.69; Zn 0.54 0.04 -3.35; In 1.90 2.44 -1.50; Zn 1.96 -1.91 2.23; O 2.25 -2.93 0.58; O -1.98 3.27 -0.03; O -1.93 1.75 2.83; Zn -2.61 -0.45 -2.79; O 3.43 0.88 -1.75; O 0.79 1.99 -3.33"}}, "barrier_to_diffusion_eV": {"r²SCAN+rVV10": 2.77, "rev-vdW-DF2": 2.69, "PBE0-D3(BJ)": 2.7, "r²SCAN": 2.76}, "the_step_across_that_top_in_r²SCAN+rVV10": {"gas's_move_Å": 2.4, "film's_largest_move_Å": 2.1, "smallest_ring_found_that_the_gas_passes_through": "In₄Zn₂O₆", "top_above_the_minima_on_its_two_sides,_at_the_relaxations'_settings_eV": [1.0, 1.2]}}}, "notes_on_the_results": {"doubts": ["In r²SCAN+rVV10 the gas reacts with the film on its way down from cell 1's highest top. That top is still counted, but the gas wouldn't stay whole on that path.", "At cell 1's highest top, the gas has taken 0.4 of an electron, so it's partly an ion, which semilocal functionals tend to favour.", "The search in cell 1 stopped at its limit, so a lower path is more likely to have been missed there.", "The search in cell 2 stopped at its limit, so a lower path is more likely to have been missed there.", "The relaxations from the two sides of cell 3's highest top ended in about the same place, so DFT hasn't shown what it joins.", "At cell 3's highest top, no saddle was accepted, and the energy was still rising along the proposed direction, so that value could be too low or too high.", "The search in cell 3 stopped at its limit, so a lower path is more likely to have been missed there.", "In cell 4, r²SCAN+rVV10 confirmed no saddle at 1 of the path's tops, and slid well aside and below the proposal there, so the value may be too low.", "In cell 4, r²SCAN+rVV10 failed at 1 of the proposed tops, which the path then had to avoid, so it may be too high.", "The search in cell 4 stopped at its limit, so a lower path is more likely to have been missed there.", "The search in cell 5 stopped at its limit, so a lower path is more likely to have been missed there."]}, "run_times": ["r²SCAN+rVV10 relaxation and vibrations of the free gas, in VASP (2 atoms): 443 s on 16 vCPUs (Intel Xeon).", "single points in r²SCAN+rVV10, then rev-vdW-DF2, then r²SCAN, then PBE0-D3(BJ), in VASP, 16 runs (2 to 107 atoms): 156 to 13,955 s each on 16 vCPUs (AMD EPYC, Intel Xeon).", "r²SCAN+rVV10 relaxation of the film alone, in VASP, 14 runs (105 atoms): 602 to 13,167 s each on 16 vCPUs (AMD EPYC).", "the search for sites and paths with the learned potential PET-MAD-S 1.6, 5 runs (107 atoms): 9,274 to 11,041 s each on 16 vCPUs (AMD EPYC, Intel Xeon).", "r²SCAN+rVV10 relaxation of the gas at a site, in VASP, 11 runs (107 atoms): 521 to 3,407 s each on 16 vCPUs (AMD EPYC, Intel Xeon).", "r²SCAN+rVV10 search for the saddle at a top, in VASP, 52 runs (107 atoms): 1,002 to 15,899 s each on 16 vCPUs (AMD EPYC, Intel Xeon).", "r²SCAN+rVV10 relaxations from both sides of the highest top, in VASP, 5 runs (107 atoms): 3,555 to 8,844 s each on 16 vCPUs (AMD EPYC).", "single points in r²SCAN+rVV10, in VASP, 10 runs (105 atoms): 1,331 to 3,102 s each on 16 vCPUs (AMD EPYC, Intel Xeon).", "r²SCAN+rVV10 vibrations of the gas in the held film, in VASP, 10 runs (107 atoms): 1,954 to 4,191 s each on 16 vCPUs (AMD EPYC, Intel Xeon)."]}